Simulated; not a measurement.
{"material": "amorphous Sb₅₂Ge₁₈Te₂₀Se₁₀", "family": "selector and phase-change alloys", "design": {"base": "Sb", "second": "Se", "second_percent": 10, "third": "Te", "third_percent": 20, "fourth": "Ge", "fourth_percent": 18}, "nominal_atomic_percent": {"Ge": 18.0, "Sb": 52.0, "Se": 10.0, "Te": 20.0}, "method": "One cell of this glass, which learned potentials quenched from the melt and DFT then relaxed. One cell's values scatter about the glass's. The melts were cooled under a load, which was chosen to bring six trial glasses near their measured densities. So fast a quench leaves more disorder than a real glass has, and the composition may really crystallise or unmix. VASP then calculated the cells in r²SCAN+rVV10 at one k-point, without spin. A cell counts as relaxed if no force is over 0.15 eV/Å. A learned potential proposes how the ions follow a strain or a field, and directions in which it slides are pinned. That can leave one cell's modulus a fifth too high. The moduli are Voigt's averages, an upper bound. Neighbours are counted within 0.4 Å of the sum of their covalent radii but not across four-membered rings, and their means are over the atoms. The mean bond length averages each kind of bond's median. The formation energy is from the elements' crystals and molecules, whose runs had their own cutoff and k-meshes, with no correction. The electrons' responses are plain r²SCAN's. The spectrum is of independent electrons on a finer mesh, with the empty bands raised by HSE06's shift. Tauc's line is fitted where α is 100,000 to 400,000 per cm. The index is at 1550 nm, from that spectrum alone. The index leaves out the defects' absorption, below the Tauc gap or under 0.25 eV in r²SCAN. A nearly gapless cell's index can be a fifth from the others'.", "check_against_measurements": {"summary": "Against measurements on chalcogenide films and glasses, this method's mean error, and its root-mean-square error in a change, were: density 3% low and 4% (32 cases, and 1 with no value); Young's modulus 14% low and 20% (32 cases); index 7% high and 11% (18 cases); dielectric constant κ 4% high and 24% (8 cases, and 2 with no value); Tauc gap 22% low and 29% (27 cases). Over amorphous materials of all sorts, they were 1% high and 2% for 50 bond lengths, and 1% high and 13% for 53 coordination numbers. Between like materials the Tauc gap did no better than predicting no change. There were too few cases to judge dielectric constant κ. No formation energy or thermal conductivity was compared.", "properties": {"density": {"bar": "met", "least_change_taken_as_resolved": "10%"}, "Young's modulus": {"bar": "missed, with an error in a change of 20%, against a bar of 13% and 44% for predicting no change", "least_change_taken_as_resolved": "22%"}, "refractive index": {"bar": "missed, with an error in a change of 11%, against a bar of 3.5% and 22% for predicting no change", "least_change_taken_as_resolved": "13%"}, "mean bond length": {"bar": "missed, with an error in a change of 2.7% among films, against a bar of 2% and 22% for predicting no change", "least_change_taken_as_resolved": "4%"}, "mean coordination number": {"bar": "missed, with an error in a change of 13% (15% among films), against a bar of 10% and 69% for predicting no change", "least_change_taken_as_resolved": "17%"}}, "failed": {"Tauc gap, between like materials": "an error in a change of 29%, against a bar of 9% and 24% for predicting no change"}}, "atoms_in_the_cell": {"Ge": 18, "Sb": 52, "Se": 10, "Te": 20}, "density_g_per_cm3": 5.806, "youngs_modulus_gpa": 33.609, "mean_coordination": 2.98, "mean_bond_length_angstrom": 2.759, "formation_energy_ev_per_atom": 0.049, "refractive_index": 5.317, "tauc_gap_ev": 0.433, "bulk_modulus_gpa": 24.687, "shear_modulus_gpa": 13.2, "hse06_gap_between_levels_at_gamma_ev": 0.736, "failures": ["It gave no response to a field. The electrons didn't reach self-consistency."], "structure_from_the_learned_potential": {"cubic_cell_side_angstrom": 14.457, "positions_angstrom": {"Ge": [[5.977, 5.079, 5.885], [5.455, 8.855, 11.449], [14.403, 12.486, 1.456], [7.455, 5.24, 9.506], [0.648, 8.105, 5.554], [8.472, 3.446, 10.842], [7.604, 1.578, 5.38], [8.09, 13.967, 9.43], [7.52, 1.173, 11.186], [5.62, 6.491, 10.652], [4.161, 6.667, 6.356], [8.639, 9.862, 6.022], [2.059, 8.197, 12.676], [5.25, 4.157, 3.697], [5.236, 0.95, 12.068], [13.145, 2.321, 1.271], [1.982, 8.254, 9.055], [8.334, 5.788, 5.826]], "Sb": [[1.868, 5.622, 5.387], [10.198, 11.008, 7.93], [9.754, 4.543, 12.886], [4.522, 9.295, 6.046], [8.157, 13.641, 1.376], [12.378, 13.992, 9.303], [8.058, 8.455, 0.299], [12.939, 10.762, 7.199], [9.162, 11.159, 0.058], [6.386, 12.269, 8.311], [6.337, 10.598, 2.622], [12.461, 10.815, 12.106], [12.733, 6.02, 14.346], [5.325, 1.671, 0.209], [9.361, 6.573, 8.21], [9.369, 0.186, 12.875], [12.006, 4.48, 6.429], [3.683, 9.795, 3.307], [10.349, 3.168, 8.91], [11.125, 13.438, 6.658], [0.031, 9.4, 13.838], [6.97, 11.844, 5.272], [3.48, 7.6, 0.373], [13.123, 5.557, 3.788], [5.331, 13.092, 1.415], [6.771, 5.152, 1.668], [3.414, 2.12, 3.681], [3.061, 9.85, 10.857], [11.458, 2.189, 13.06], [8.871, 7.961, 11.949], [0.389, 1.628, 7.63], [11.684, 8.392, 3.464], [13.996, 11.616, 9.768], [1.916, 9.933, 7.007], [12.082, 12.938, 0.242], [1.996, 11.255, 0.323], [10.149, 12.831, 10.709], [4.315, 4.751, 0.111], [0.553, 6.653, 1.532], [12.664, 2.841, 10.541], [4.98, 14.091, 4.112], [2.579, 0.744, 14.038], [0.213, 3.194, 3.463], [14.048, 7.156, 9.759], [7.593, 10.247, 10.645], [3.487, 2.565, 10.735], [13.576, 12.113, 3.976], [5.463, 9.537, 14.022], [8.856, 13.783, 4.222], [1.958, 12.947, 12.35], [9.173, 0.9, 7.511], [2.625, 13.116, 8.605]], "Se": [[1.713, 0.605, 10.099], [0.82, 13.678, 6.771], [11.372, 8.515, 11.394], [4.614, 13.115, 11.64], [5.438, 4.604, 12.17], [1.271, 4.18, 1.196], [11.62, 5.256, 10.831], [1.789, 2.836, 12.705], [3.815, 6.094, 3.383], [7.316, 11.861, 12.818]], "Te": [[6.25, 3.521, 7.943], [4.842, 0.1, 7.624], [0.947, 0.403, 1.822], [11.355, 8.369, 0.654], [7.248, 8.509, 7.878], [2.919, 2.657, 6.447], [11.606, 0.375, 2.368], [3.583, 6.114, 8.942], [8.082, 2.903, 0.577], [0.082, 9.406, 3.327], [10.916, 11.152, 3.436], [0.133, 4.945, 7.966], [8.637, 7.859, 4.162], [1.049, 5.942, 11.865], [12.742, 7.996, 6.768], [2.775, 12.294, 4.348], [12.73, 1.872, 5.629], [11.267, 4.554, 1.882], [9.391, 3.628, 4.717], [13.515, 14.165, 12.656]]}}, "structure_relaxed_by_dft": {"cubic_cell_side_angstrom": 14.644, "positions_angstrom": {"Ge": [[6.133, 5.203, 5.844], [5.598, 8.913, 11.553], [14.33, 12.663, 1.592], [7.516, 5.241, 9.529], [0.699, 8.164, 5.649], [8.484, 3.469, 10.942], [7.751, 1.596, 5.514], [8.209, 14.2, 9.688], [7.531, 1.209, 11.406], [5.737, 6.537, 10.741], [4.27, 6.788, 6.342], [9.158, 10.101, 6.2], [2.146, 8.214, 12.707], [5.25, 4.306, 3.65], [5.201, 0.877, 12.222], [13.005, 2.461, 0.702], [2.189, 8.304, 9.068], [8.572, 5.679, 5.773]], "Sb": [[1.904, 5.528, 5.54], [10.352, 11.391, 8.261], [9.687, 4.632, 13.011], [4.737, 9.444, 6.141], [8.033, 12.963, 1.746], [12.525, 14.318, 9.578], [7.568, 8.739, 0.738], [13.039, 10.951, 7.405], [9.329, 10.569, 14.012], [6.42, 12.581, 8.587], [7.191, 10.514, 3.056], [12.611, 10.995, 12.102], [13.13, 6.824, 14.449], [5.323, 1.693, 0.219], [9.508, 6.479, 8.211], [9.224, 0.175, 13.24], [12.137, 4.335, 6.456], [4.245, 10.089, 3.335], [10.438, 3.204, 9.033], [11.34, 13.771, 6.948], [14.616, 9.406, 13.631], [7.266, 12.057, 5.867], [3.531, 7.802, 0.288], [13.078, 5.573, 3.639], [5.302, 13.622, 1.224], [6.647, 5.249, 1.519], [3.511, 2.177, 3.5], [3.204, 9.889, 10.927], [11.226, 2.225, 13.195], [9.398, 8.394, 12.069], [0.598, 1.66, 7.62], [11.615, 8.403, 3.888], [14.2, 11.932, 9.867], [2.069, 10.007, 7.025], [11.97, 13.119, 0.421], [1.654, 11.263, 0.431], [10.275, 13.114, 11.024], [4.187, 5.006, 14.529], [0.589, 6.75, 1.803], [12.684, 2.934, 10.806], [5.17, 14.426, 4.013], [2.53, 0.579, 14.345], [0.462, 3.507, 3.519], [14.458, 7.193, 9.848], [7.712, 10.195, 10.534], [3.375, 2.465, 10.963], [13.744, 12.092, 4.169], [5.354, 9.947, 14.044], [8.949, 13.95, 4.384], [1.74, 13.007, 12.713], [9.269, 0.939, 7.715], [2.695, 13.33, 8.822]], "Se": [[1.607, 0.553, 10.301], [0.998, 13.877, 6.833], [11.611, 8.933, 10.84], [4.531, 13.248, 11.903], [5.537, 4.657, 12.274], [1.058, 4.326, 1.057], [11.727, 5.334, 11.312], [1.683, 2.629, 12.961], [3.631, 6.125, 3.452], [7.398, 11.884, 12.809]], "Te": [[6.267, 3.59, 7.901], [4.868, 0.22, 7.879], [0.864, 0.39, 1.952], [11.624, 8.851, 1.082], [7.548, 8.514, 7.924], [3.102, 2.727, 6.294], [11.574, 0.64, 2.196], [3.783, 6.185, 8.952], [7.99, 2.879, 0.705], [0.153, 9.568, 3.472], [10.942, 11.297, 3.849], [0.053, 4.874, 8.217], [8.908, 7.339, 3.789], [1.33, 5.891, 11.907], [13.039, 8.164, 7.068], [3.145, 12.471, 4.412], [13.186, 1.893, 5.593], [11.502, 4.733, 1.438], [9.653, 3.456, 4.755], [13.522, 14.286, 13.018]]}}, "run_times": ["melt and quench on a learned NEP in LAMMPS, and an anneal on PET-MAD-S 1.6, 6 runs (100 atoms): 967 to 1,305 s each on 4 vCPUs (AMD EPYC).", "r²SCAN+rVV10 relaxation in VASP, 6 runs (100 atoms): 356 to 1,427 s each on 16 vCPUs (AMD EPYC, Intel Xeon).", "r²SCAN response to a field in VASP, with no result, 3 runs: 125 to 14,113 s each on 16 vCPUs (AMD EPYC).", "r²SCAN+rVV10 elastic constants in VASP, 6 runs (100 atoms): 683 to 985 s each on 16 vCPUs (AMD EPYC, Intel Xeon).", "HSE06 levels in VASP, 4 runs (100 atoms): 133 to 214 s each on 16 vCPUs (AMD EPYC, Intel Xeon).", "r²SCAN optical spectrum in VASP, 4 runs (100 atoms): 368 to 1,076 s each on 16 vCPUs (AMD EPYC, Intel Xeon).", "r²SCAN response to a field in VASP (100 atoms): 4,187 s on 16 vCPUs (AMD EPYC).", "r²SCAN+rVV10 force constants in VASP (100 atoms): 864 s on 16 vCPUs (Intel Xeon)."]}